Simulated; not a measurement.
{"formula": "Sr2Pt4Si3Sb", "space_group": "P-4m2", "property": "Bader charges", "method": {"name": "r²SCAN, with Bader's analysis of the density", "program": "our DFT code", "known_error": "In our tests on over 100 crystals, our DFT code's and VASP's mean charges of an element differed by 0.01 e in the median, and by about 0.3 e at most, in perchlorates, where our DFT code's match a calculation with all the electrons."}, "notes": ["Sites are numbered by element in the order of the structure's list, and are given only where an element's atoms differ by 0.05 e or more.", "A Bader charge is not an oxidation state: in a salt it's usually smaller, and in an alloy it also counts how the atoms share the space.", "Our own script averages the atoms' charges, and gives any maximum of the density on a bond between two like atoms of a non-metal or metalloid to those atoms.", "Electrons between the atoms, as in an electride, count as an atom's unless the density has a maximum there.", "The values leave out spin–orbit coupling."], "structure": {"cell": {"a": 4.418, "c": 10.017}, "sites": [["Sr", "2g", 0, 0.5, 0.2456], ["Pt", "1a", 0, 0, 0], ["Pt", "1b", 0.5, 0.5, 0], ["Pt", "2g", 0, 0.5, 0.6406], ["Si", "1c", 0.5, 0.5, 0.5], ["Si", "2g", 0, 0.5, 0.8836], ["Sb", "1d", 0, 0, 0.5]], "relaxed_in": "r²SCAN", "starting_structure": "a calculated one from the Alexandria database"}, "values": {"mean_charges_e": {"Sr": 1.42, "Pt": -1.32, "Si": 0.67, "Sb": 0.42}, "charges_of_unlike_sites_e": {"Pt1": -1.22, "Pt2": -1.21, "Pt3": -1.42, "Si1": 0.36, "Si2": 0.82}, "mean_basin_volumes_Å3": {"Sr": 17.1, "Pt": 24.6, "Si": 14.2, "Sb": 20.2}}, "ground_state": {"method": "r²SCAN", "program": "our DFT code", "energy_above_hull_meV_per_atom": 79, "magnetic_order": "none"}, "run_times": {"this_property": ["Our DFT code, r²SCAN single point with Bader charges (10 atoms, 432 k-points): 53 s on 4 vCPUs (AMD EPYC)."]}}